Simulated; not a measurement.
{"formula": "Pd15PtBi4", "space_group": "P4/mmm", "property": "electric field gradients and quadrupole couplings", "method": {"name": "r²SCAN", "program": "dft", "known_error": "In our tests on 74 crystals, 83 quadrupole couplings of various elements lay typically 10% from the measured ones, and within 25% four times in five, though small ones can be far off."}, "notes": ["Spin–orbit coupling is left out, which can move the gradients at and beside Pt and Bi. In our tests it moved some heavy elements' by next to nothing, and Bi's in Bi₂Se₃ by over half."], "caution": "Some of these results are doubtful; see the notes after them.", "values": {"sites": null}, "structure": {"cell": {"a": 4.064, "c": 20.318}, "sites": [["Pd", "1a", 0, 0, 0], ["Pd", "2e", 0, 0.5, 0.5], ["Pd", "2g", 0, 0, 0.2002], ["Pd", "2g", 0, 0, 0.4004], ["Pd", "4i", 0, 0.5, 0.0938], ["Pd", "4i", 0, 0.5, 0.2979], ["Pt", "1c", 0.5, 0.5, 0], ["Bi", "2h", 0.5, 0.5, 0.187], ["Bi", "2h", 0.5, 0.5, 0.3961]], "relaxed_in": "r²SCAN", "starting_structure": "a calculated one from the Alexandria database"}, "ground_state": {"method": "r²SCAN", "program": "dft", "energy_above_hull_meV_per_atom": 15, "magnetic_order": "none"}, "notes_on_the_results": {"notes": ["The gradients are for atoms at rest. Vzz is the tensor's principal value of largest size, in 10²¹ V/m², and η its asymmetry. C_Q is the size of eQVzz/h, for ²⁰⁹Bi, which has spin 9/2 and Q = −422 mb (arXiv:2503.19488). A site's number counts its element's sites in the structure's order. None is given as a value, since a gradient at Bi didn't settle.", "At Bi1, Vzz = −6.70 along c and η = 0, so ²⁰⁹Bi has C_Q = 68.4 MHz and its highest NQR line at 11.4 MHz. A coarser mesh of k-points changes it by 5%.", "The gradient at Bi2 didn't settle, since its Vzz of about +1.55 changes by 0.60 on a coarser mesh of k-points.", "By Löwdin's projections, Bi1's p orbital along the axis of Vzz holds 1.04 electrons, and the two across it 1.00 each on average. These counts move charge from anions to cations, so they compare only between sites with like neighbours, and to about 0.03 electron. In our tests an imbalance of under 0.2 electron followed the gradient poorly.", "Vzz at other sites: Pd1 −1.81, Pd2 −8.00, Pd3 −8.92, Pd4 −8.51, Pd5 −4.00, Pd6 −8.31, Pt −8.06.", "At another element's site that isn't called unsure, a coarser mesh of k-points may change the gradient by up to a quarter, or by 0.04 × 10²¹ V/m² where it is small.", "The remaining notes are on the crystal's structure and ground state.", "Spin–orbit coupling takes the ground state's density of states at the Fermi level from 0.37 to 0.47 per eV per atom."]}, "run_times": {"this_property": ["r²SCAN single point with electric field gradients, 2 runs (20 atoms, 800 eV cutoff): 48 s (576 k-points) and 69 s (288 k-points) on 16 vCPUs.", "r²SCAN single point (20 atoms, 676 k-points): 56 s on 16 vCPUs (Intel Xeon).", "Together these used 46 vCPU-minutes."]}}